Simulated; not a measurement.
{"formula": "CsRbGeSe2S", "space_group": "C2/m", "property": "refractive index and optical absorption", "method": {"name": "r²SCAN+rVV10 by independent particles, moved to HSE06's gap, without excitons, local fields, phonons or spin–orbit coupling", "program": "dft", "known_error": "In our tests on 54 crystals with direct gaps over 1.2 eV, it missed the refractive index measured below the gap by 3% on average, while Abbe numbers were about a quarter too high, and absorption near the edge was often only half the measured."}, "notes": ["The onsets share the error of HSE06's gap. In our tests on 150 semiconductors to which it gave 1 to 4 eV, HSE06 missed the measured gap by 0.3 eV on average, and was up to about 1 eV too narrow in ionic ones.", "Coordinates of k are in the reciprocal axes of the conventional cell.", "The remaining notes are on the crystal's structure and ground state.", "The gap in r²SCAN+rVV10 is typically 20 to 30% too narrow, by our tests."], "values": {"refractive_index_at_long_wavelengths": 2.06, "electronic_permittivity": 4.25, "refractive_index_at_589_nm": 2.16, "refractive_index_at_589_nm_by_polarisation": {"along b": 2.09, "at 4° from a": 2.15, "nearly perpendicular to the ab plane": 2.24}, "birefringence_at_long_wavelengths": 0.128, "birefringence_at_589_nm": 0.148, "abbe_number": null, "onset_of_direct_absorption_at_1_per_μm_eV": 2.98, "onset_above_band_gap_eV": 0.35, "onset_of_direct_absorption_at_10_per_μm_eV": 3.61, "direct_absorption_at_589_nm_per_μm": 0, "efficiency_of_an_ideal_solar_cell_0.5_μm_thick_by_direct_absorption_percent": 4.7}, "structure": {"cell": {"a": 13.741, "b": 7.157, "c": 10.031, "beta": 124.98}, "sites": [["Cs", "4i", 0.201, 0, 0.8285], ["Rb", "4i", 0.4209, 0, 0.6331], ["Ge", "4i", 0.124, 0, 0.19], ["Se", "4g", 0, 0.2487, 0], ["Se", "4i", 0.1161, 0, 0.4123], ["S", "4i", 0.2981, 0, 0.2359]], "relaxed_in": "r²SCAN+rVV10", "starting_structure": "a calculated one from the Open Quantum Materials Database"}, "ground_state": {"method": "r²SCAN+rVV10", "program": "dft", "energy_above_hull_meV_per_atom": 0, "magnetic_order": "none"}, "notes_on_the_results": {"notes": ["Every transition is moved up by 0.60 eV, which makes the least direct gap 2.71 eV, as in HSE06. The band gap in HSE06 is 2.62 eV, and without phonons nothing is absorbed between the two.", "The transition across r²SCAN+rVV10's least direct gap, at the zone-boundary point k = (1, 0, −0.5), is forbidden or nearly so: its Kane energy 2|p|²/m is under 0.01 eV. The first transition at that point whose mean Kane energy is 1 eV or more lies 0.93 eV higher.", "Some polarisation reaches 1 per μm at 2.84 eV, and at 3.18 eV all of them do, a spread of 0.33 eV. The first polarisation lies along b and the last at 8° from a, 90° apart. In between, the strongest absorption falls back to 1.4 per μm, at 2.99 eV.", "Up to 10 eV, the mean ε₂, smoothed by 0.1 eV, has peaks of 3.2 at 4.6 eV, 8.3 at 6.6 eV and 5.7 at 8.0 eV.", "The mean index rises by 0.0909 from 656 to 486 nm, for an Abbe number of 12.8, which doesn't count, since the crystal absorbs at or near those wavelengths.", "Sunlight (AM1.5G) offers 4.8 mA/cm² above the band gap of 2.62 eV, of which a film 500 nm thick on a mirror, with no reflection at its front, absorbs 2.2 by direct transitions. With only the radiative loss of a perfect absorber with that gap, a film's efficiency would be 4.7%."]}, "run_times": {"this_property": ["HSE06 single point with band energies (12 atoms, 30 k-points, bands at 5 k-points): 54 s on 16 vCPUs (Intel Xeon).", "r²SCAN+rVV10 single point with independent-particle optics (12 atoms, 45 k-points, 140 bands, k·p interpolation between the k-points): 2.2 min on 4 vCPUs (Intel Xeon).", "r²SCAN+rVV10 single point with independent-particle optics (12 atoms, 45 k-points, 1 k-point for the optics, 25 empty bands): 63 s on 4 vCPUs (Intel Xeon).", "Together these used 27 vCPU-minutes."]}}